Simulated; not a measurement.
{"formula": "BiZrIrO6", "space_group": "P-31c", "property": "plasma frequency and Fermi velocity", "method": {"name": "r²SCAN", "program": "The DFT code and BoltzTraP2 26.3.1", "known_error": "In our tests on 28 metals, its plasma frequencies missed the measured ones by 13% in the median and were mostly too high, most of all in the magnets Fe and FeSn, at 1.7 and 2.6 times the measured."}, "notes": ["BoltzTraP2 interpolated the bands from 767 irreducible k-points. The sums over the Fermi surface are at 300 K, without spin–orbit coupling. The plasma frequency is Drude's, unscreened. All electrons are taken to have one mean free path λ, which isn't calculated. Correlations that make electrons heavier are left out.", "These are the figures of the magnetic order that is given, and can change much with that order.", "The remaining notes are on the crystal's structure and ground state.", "Without a U, r²SCAN can turn an insulating oxide or halide with moments into a metal.", "The magnetic orders were compared without spin–orbit coupling, which is strong on Ir, and can change which is lowest.", "r²SCAN can give a metal moments that are too large, or that the real one lacks, and can choose the wrong order."], "caution": "Some of these results are doubtful; see the notes after them.", "values": {"plasma_frequency_eV": 1.07, "rms_fermi_velocity_1e5_m_per_s": 1.59, "resistivity_times_mean_free_path_1e-16_ohm_m2": 73.4, "lowest_plasma_frequency_eV": 0.99, "highest_plasma_frequency_eV": 1.2, "resistivity_times_mean_free_path_along_best_axis_1e-16_ohm_m2": 59.4, "resistivity_times_mean_free_path_along_worst_axis_1e-16_ohm_m2": 83.2, "spin_polarisation_of_current_percent": -100}, "structure": {"cell": {"a": 5.328, "c": 9.907}, "sites": [["Bi", "2b", 0, 0, 0], ["Zr", "2c", "1/3", "2/3", 0.25], ["Ir", "2d", "2/3", "1/3", 0.25], ["O", "12i", 0.0178, 0.3692, 0.6386]], "relaxed_in": "r²SCAN", "starting_structure": "a calculated one from the Alexandria database"}, "ground_state": {"method": "r²SCAN", "program": "dft", "energy_above_hull_meV_per_atom": 114, "magnetic_order": "ferromagnetic"}, "notes_on_the_results": {"notes": ["The plasma frequency is 0.99 eV in the ab plane and 1.20 along c, with a root mean square of 1.07.", "The resistivity times λ is 83.2 × 10⁻¹⁶ Ω m² in the ab plane and 59.4 along c, with a harmonic mean of 73.4.", "The mean plasma frequency is 0.01 eV for the majority spin and 1.07 eV for the minority spin, which add in squares. In these sums the two spins have 0.00 and 0.23 states per eV and atom. With one relaxation time, the current's spin polarisation is 100%, in favour of the minority spin.", "In this method it has few carriers, whose number rests on a slight overlap of the bands, so these figures are only rough.", "The remaining notes are on the crystal's structure and ground state.", "The Ir ions lie on a symmetry axis and, by a rough count from the net moment, may have their d level partly filled. Uniform strains that split it led to no clearly lower state, but no run started from a Jahn–Teller distortion that alternates from ion to ion. So r²SCAN could have missed a gap that needs such a distortion, or an order of the orbitals or charges.", "Spin–orbit coupling takes the ground state's density of states at the Fermi level from 0.27 to 0.18 per eV per atom."]}, "run_times": {"this_property": ["r²SCAN single point with band energies, 8 runs (18 atoms, 600 k-points, spin-polarised): from 22 s (bands at 126 k-points) to 1.8 min (bands at 320 k-points) on 16 vCPUs, summing to 7.4 min.", "BoltzTraP2, band interpolation and Boltzmann transport, 4 runs (18 atoms, 9 bands): from 3 s (50 irreducible k-points) to 5 s (767 irreducible k-points) on 4 vCPUs (Intel Xeon), summing to 14 s.", "Together these used 2.0 vCPU-hours."]}}